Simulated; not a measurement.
{"formula": "MoP2O7", "space_group": "P2_1", "property": "relaxed structure and formation energy", "method": {"name": "r²SCAN+U (U = 2.7 eV on Mo)", "program": "dft", "known_error": "On oxides and halides with a U in our tests, it missed measured formation enthalpies by 0.03 eV per atom and volumes by 1% on average. Its competing phases and elements may have used any of our builds. Put on one zero, their energies agreed within 0.13 meV per atom in nine of ten, but about one magnetic run in fifty ended in another state."}, "notes": ["A learned potential took the relaxation's first steps, and DFT finished it. No distortion of lower symmetry was looked for, except any that an order of spins or orbitals brings, so the crystal may be unstable against one.", "The hull is built from a list of measured and predicted phases of these elements, in the same method. Most of those were relaxed by a learned potential and then loosely by DFT, which in a few left the potential's cell as it was.", "The energies of the metals with a U, and of O₂, F₂ and Cl₂, each have a shift that is fitted to measured formation enthalpies.", "A label such as P1 counts that element's sites, in the structure's order.", "The formation energy is relative to Mo's fitted energy, black P (measured enthalpies usually start from red P or else from white P, which lies higher) and O₂'s fitted energy.", "The relaxed crystal is itself among the listed phases, one from the Materials Project.", "The gap in r²SCAN+U may be too narrow, but a U on Mo or W can also open a gap in a crystal that is really a metal.", "r²SCAN+U can choose the wrong magnetic order, or give one to a crystal that really has none."], "caution": "Some of these results are doubtful; see the notes after them.", "structure": {"cell": {"a": 4.915, "b": 8.325, "c": 7.037, "beta": 106.54}, "sites": [["Mo", "2a", 0.2193, 0, 0.2286], ["P", "2a", 0.237, 0.7367, 0.6118], ["P", "2a", 0.3846, 0.3108, 0.0025], ["O", "2a", -0.0091, 0.6802, 0.685], ["O", "2a", 0.1466, 0.4336, 0.9622], ["O", "2a", 0.1379, 0.8386, 0.4303], ["O", "2a", 0.2856, 0.1396, 0.0042], ["O", "2a", 0.4243, 0.854, 0.7795], ["O", "2a", 0.4258, 0.5948, 0.5901], ["O", "2a", 0.4336, 0.827, 0.1401]], "relaxed_in": "r²SCAN+U (U = 2.7 eV on Mo)", "before_relaxation": {"source": "a calculated one from the Alexandria database", "space_group": "P2_1", "cell": {"a": 4.989, "b": 8.476, "c": 7.095, "beta": 106.07}, "sites": [["Mo", "2a", 0.2176, 0, 0.2286], ["P", "2a", 0.2445, 0.7363, 0.6131], ["P", "2a", 0.3814, 0.3101, 0.0023], ["O", "2a", 0.0013, 0.6768, 0.6858], ["O", "2a", 0.1435, 0.4303, 0.9652], ["O", "2a", 0.1443, 0.8384, 0.4336], ["O", "2a", 0.2847, 0.1402, 0.0031], ["O", "2a", 0.4276, 0.8527, 0.7807], ["O", "2a", 0.4344, 0.5977, 0.5878], ["O", "2a", 0.4394, 0.8288, 0.1414]]}}, "values": {"formation_energy_eV_per_atom": -2.345, "energy_above_hull_meV_per_atom": 0, "band_gap_eV": 1.71, "gap_is_direct": false, "least_direct_gap_eV": 1.73, "density_g_per_cm3": 3.25, "volume_Å3_per_atom": 13.8, "magnetic_order": "ferromagnetic", "kind_of_order_is_decided_in_this_method": true, "net_moment_μB_per_formula_unit": 2.0, "dimensions_of_bonding": 3, "is_polar": true, "nearest_neighbours_Å": {"P–O": 1.49, "Mo–O": 1.99}, "neighbours": {"Mo": "6 O at 1.99 to 2.07 Å [MoO₆ octahedron, angles 87 to 97°]", "P1 and P2": "4 O at 1.49 to 1.60 Å", "O1, O2, O3, O4, O6 and O7": "1 P at 1.49 to 1.54 Å and 1 Mo at 1.99 to 2.07 Å (P–O–Mo 131 to 151°)", "O5": "2 P at 1.60 Å (129° apart)"}, "lowest_mixture_of_other_formulas": [{"formula": "Mo2O(PO4)(P2O7)", "space_group": "P2_1/c", "share_of_atoms": 0.567, "formation_energy_eV_per_atom": -2.306, "structure_is_from": "the Materials Project"}, {"formula": "MoP3O9", "space_group": "Cc", "share_of_atoms": 0.433, "formation_energy_eV_per_atom": -2.367, "structure_is_from": "the Materials Project"}], "energy_above_that_mixture_meV_per_atom": -13}, "measured": ["Measured on MoP2O7 (Pa-3): volume 12.53 Å³/atom (diffraction)."], "notes_on_the_results": {"notes": ["Through its 6 O, Mo shares corners with 6 P. Through its 4 O, each P shares corners with 3 Mo and 1 P (P–O–P 129°).", "Another structure of this formula, one from the Materials Project in space group P2_1/c, lies 4 meV per atom above the crystal, which counts as a tie, and has nearly the same volume.", "Another structure of this formula, one from the Materials Project in space group Pa-3, lies 42 meV per atom above the crystal.", "Occupations of the d shells' natural orbitals, out of 1 for each spin, with U = 2.7 eV on Mo: Mo, majority 0.97 × 2, 0.34, 0.30, 0.27 and minority 0.31, 0.29, 0.19, 0.13 × 2.", "The electrons with a U may settle in several states, and this is the lowest that a search found in this cell.", "The band gap is indirect, from the zone-boundary point k = (0.5, 0, 0) to Γ. Both edges of the gap belong to the majority spin. The least direct gap within one spin lies at Γ. Here k is in the reciprocal axes of the conventional cell."]}, "run_times": {"relaxation_and_ground_state": ["The learned potential PET-MAD, first guess at the structure, which DFT may not use (20 atoms): 17 s on 4 vCPUs (Intel Xeon).", "r²SCAN+U single point, 8 runs (20 atoms): from 16 s (20 k-points, spin-polarised, light settings) to 33 s (36 k-points, spin-polarised) on 4 vCPUs (AMD EPYC), summing to 3.0 min.", "r²SCAN+U single point, 17 runs (spin-polarised): from 10 s (20 atoms, 36 k-points, light settings) to 68 s (40 atoms, 80 k-points) on 16 vCPUs (AMD EPYC), summing to 6.3 min.", "r²SCAN+U search for the lowest filling of the orbitals, 2 runs (20 atoms, 12 k-points, spin-polarised, light settings): 16 s to 2.2 min each on 4 vCPUs (AMD EPYC).", "r²SCAN+U relaxation (20 atoms, 36 k-points, spin-polarised, 8 steps): 23 s on 16 vCPUs (AMD EPYC).", "r²SCAN+U single point with band energies, 2 runs (20 atoms, 160 k-points, spin-polarised): 43 s (bands at 54 k-points) and 47 s (bands at 85 k-points) on 16 vCPUs.", "Together these used 2.6 vCPU-hours."]}}